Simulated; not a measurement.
{"formula": "K6TaAs4", "space_group": "P6_3mc", "property": "orbital make-up of the electronic states", "method": {"name": "r²SCAN+rVV10, with Löwdin's projections of the states", "program": "our DFT code", "known_error": "In our tests on 61 crystals, our DFT code and VASP agreed within 0.05 eV on a centre and 1 point on a share nine times in ten, but another choice of orbitals often changes a share by 10 to 60% of itself, and typically moves a centre by 0.1 eV, or by 0.3 for an early metal's d and 0.7 for a metal's p."}, "notes": ["Our DFT code projects the states on free atoms' orbitals, made orthogonal by Löwdin's method, and our own script averages over energy, so counts and shares are approximate.", "A shell's centre is the mean energy of the middle 80% of its filled states, over all its element's atoms, and its marks are the means around their 10% and 90% points. Its count includes its share of the bonds, so a formally empty shell has one too.", "Energies are from the Fermi level, and states are counted down to −17 eV. A shell may have gaps between its marks, so its centre is a mean and needn't be a level. Weight in a distant band can pull a mark far out, and the centre too.", "Densities of states are of both spins, and are converged to about 5%, except beside narrow peaks and in dips. Those at the Fermi level are averaged over about 0.1 eV, so beside a steep edge they take in its tail.", "The empty d shell of K isn't projected on, though those of Ca, Sr and Ba are. So the other atoms' figures take in part of that weight, and can read up to about a fifth higher than they would beside one of those three.", "The rest of the states lies in shells that aren't named, such as most elements' outer s, or in no orbital, as between the atoms. Most metals' empty p shells aren't projected on, so their neighbours' counts and shares take in part of that weight.", "These states are calculated without spin–orbit coupling, which would split Ta 5d.", "The remaining notes are on the crystal's structure and ground state.", "r²SCAN+rVV10 can give a metal moments that are too large, or that the real one lacks, and can choose the wrong order."], "values": {"filled_shells": {"K 3p": {"electrons_per_atom": 6.0, "centre_eV": -14.37, "lower_mark_eV": -14.6, "upper_mark_eV": -14.1}, "Ta 5d": {"electrons_per_atom": 3.8, "centre_eV": null, "lower_mark_eV": null, "upper_mark_eV": -1.3}, "As 4s": {"electrons_per_atom": 1.7, "centre_eV": -9.41, "lower_mark_eV": -9.9, "upper_mark_eV": -8.8}, "As 4p": {"electrons_per_atom": 4.3, "centre_eV": -1.23, "lower_mark_eV": -2.3, "upper_mark_eV": -0.2}}, "states_at_the_fermi_level_per_eV_per_atom": 0.86, "mean_states_per_eV_per_atom_in_ranges_from_the_fermi_level": {"−1.5 to 0 eV": 0.78, "−0.3 to 0 eV": 0.88, "0 to 0.3 eV": 0.3, "0 to 1.5 eV": 0.076}, "shares_at_the_fermi_level_percent": {"As 4p": 93, "the rest": 7}, "states_at_the_fermi_level_per_eV_per_atom_of_its_element": {"Ta 5d": 0.034, "As 4s": 0.002, "As 4p": 2.21}}, "structure": {"cell": {"a": 10.349, "c": 8.093}, "sites": [["K", "6c", 0.1444, 0.8556, 0], ["K", "6c", 0.4689, 0.5311, 0.3136], ["Ta", "2b", "1/3", "2/3", 0.7028], ["As", "2b", "1/3", "2/3", 0.0069], ["As", "6c", 0.2013, 0.7987, 0.6097]], "relaxed_in": "r²SCAN+rVV10", "starting_structure": "a calculated one from the Alexandria database"}, "ground_state": {"method": "r²SCAN+rVV10", "program": "our DFT code", "energy_above_hull_meV_per_atom": 13, "magnetic_order": "ferromagnetic", "kind_of_order_is_decided_in_this_method": false}, "notes_on_the_results": {"notes": ["Part of Ta 5d lies far down, among the s bands, which pull its lower mark down to −5.7 eV, and can pull its centre too, which comes out at −1.71 eV, so neither is given as a value.", "Within 1.5 eV of the Fermi level the density of states, per eV and atom and averaged over about 0.1 eV, is highest (1.69) at the lower end of that range. Unaveraged, it is under 0.002, as in a gap or a very light band, from about +0.13 to +1.43 eV.", "The remaining notes are on the crystal's structure and ground state.", "The ground state's Fermi level lies less than 0.1 eV below a gap of about 1.3 eV, with 2 holes between them for every 22 atoms."]}, "run_times": {"this_property": ["Our DFT code, r²SCAN+rVV10 single point with density of states (22 atoms, 80 k-points, 8×8×8 k-mesh for the density of states, spin-polarised): 8.5 min on 16 vCPUs (Intel Xeon)."]}}